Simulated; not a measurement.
{"formula": "Li2TlScCl6", "space_group": "R-3", "property": "effective masses", "method": {"name": "r²SCAN+rVV10 without spin–orbit coupling or phonons, as the bare bands' conductivity masses, averaged over each edge's carriers at 300 K", "program": "The DFT code and BoltzTraP2 26.3.1", "known_error": "In our tests against HSE06 with spin–orbit coupling, r²SCAN's mean masses were 8% off for the electrons of 12 semiconductors and 13% off for the holes of nine, which were mostly too light."}, "notes": ["A carrier's mass is the harmonic mean over directions.", "The distance to the next band is the least at one k-point, among the states within 0.1 eV of the edge.", "Spin–orbit coupling on its heavy atoms can change the masses markedly.", "Coordinates of k are in the reciprocal axes of the conventional cell.", "The remaining notes are on the crystal's structure and ground state.", "The gap of a halide in r²SCAN+rVV10 is typically 25 to 35% too narrow, by our tests."], "values": {"electron_mass_mₑ": 2.7, "electron_masses_by_direction_mₑ": {"in the ab plane": 3.0, "along c": 2.4}, "electron_density_of_states_mass_mₑ": 6.2, "effective_density_of_conduction_states_at_300_K_per_cm3": 3.9e+20, "conduction_bottom_at": "zone-boundary point k = (0.5, 0, 0.5)", "distance_to_the_next_conduction_band_eV": 0.03, "hole_mass_mₑ": 1.4, "hole_masses_by_direction_mₑ": {"in the ab plane": 2.6, "along c": 0.74}, "hole_density_of_states_mass_mₑ": 1.6, "effective_density_of_valence_states_at_300_K_per_cm3": 4.9e+19, "valence_top_at": "zone-boundary point k = (0, 0, 1.5)", "distance_to_the_next_valence_band_eV": 0.45}, "structure": {"cell": {"a": 6.334, "c": 22.45}, "sites": [["Li", "6c", 0, 0, 0.1703], ["Tl", "3a", 0, 0, 0], ["Sc", "3b", 0, 0, 0.5], ["Cl", "18f", -0.0025, 0.3236, 0.5623]], "relaxed_in": "r²SCAN+rVV10", "starting_structure": "a calculated one from the Alexandria database"}, "ground_state": {"method": "r²SCAN+rVV10", "program": "dft", "energy_above_hull_meV_per_atom": 26, "magnetic_order": "none"}, "run_times": {"this_property": ["r²SCAN+rVV10 single point with band energies (10 atoms, 49 k-points, bands at 43 k-points): 22 s on 4 vCPUs (Intel Xeon).", "r²SCAN+rVV10 single point with band energies, 4 runs (10 atoms, 49 k-points): from 7 s to 16 s (both of those: bands at 320 k-points) on 16 vCPUs, summing to 42 s.", "BoltzTraP2, band interpolation and Boltzmann transport (10 atoms, 4 bands, 556 irreducible k-points): 6 s on 4 vCPUs (AMD EPYC).", "Together these used 13 vCPU-minutes."]}}